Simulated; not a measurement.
{"formula": "CaTa2O6", "space_group": "Pnma", "property": "relaxed structure and ground state", "method": {"name": "r²SCAN", "program": "dft", "spin_orbit_shift_from": {"band gap": "r²SCAN+SOC", "formation energy": "r²SCAN+SOC"}, "in_general": "The crystal is relaxed with density functional theory in a plane-wave PAW code, using r²SCAN, a meta-GGA functional, with spin. DFT starts from a learned potential's guess (PET-MAD or PET-OMat) where that lies near the starting structure, and from the starting structure too where the guess goes far. A few collinear magnetic orders are tried wherever a moment survives, and the relaxation keeps the starting symmetry unless such an order lowers it. All this is at 0 K, for perfectly ordered crystals, without zero-point energy, spin–orbit coupling, a Hubbard U or long-range dispersion forces."}, "structure": {"cell": {"a": 11.093, "b": 7.505, "c": 5.363}, "sites": [["Ca", "4c", 0.0419, 0.25, 0.0416], ["Ta", "8d", 0.1411, 0.5056, 0.538], ["O", "4c", 0.1449, 0.25, 0.4479], ["O", "4c", 0.378, 0.25, 0.1631], ["O", "8d", 0.0241, 0.5406, 0.2712], ["O", "8d", 0.2122, 0.061, 0.8704]], "relaxed_in": "r²SCAN", "starting_structure": "a measured one from the Crystallography Open Database", "before_relaxation": {"space_group": "Pnma", "cell": {"a": 11.068, "b": 7.505, "c": 5.378}, "sites": [["Ca", "4c", 0.042, 0.25, 0.04], ["Ta", "8d", 0.1412, 0.5056, 0.5376], ["O", "4c", 0.146, 0.25, 0.467], ["O", "4c", 0.378, 0.25, 0.162], ["O", "8d", 0.024, 0.535, 0.275], ["O", "8d", 0.213, 0.049, 0.883]]}}, "values": {"volume_Å3_per_atom": 12.4, "density_g_per_cm3": 7.41, "formation_energy_eV_per_atom": -3.29, "cohesive_energy_eV_per_atom": 7.18, "band_gap_eV": 4.09, "least_direct_gap_eV": 4.09, "formation_energy_with_spin_orbit_eV_per_atom": -3.287, "band_gap_with_spin_orbit_eV": 4.06, "magnetic_order": "none"}, "measured": ["Measured at an unlisted temperature: a = 11.068 Å, b = 7.505 Å and c = 5.378 Å (Acta Chemica Scandinavica, 1963; COD 9012587). The relaxed volume is 0.1% smaller. In the measured cell, the relaxed fractional coordinates put every atom within 0.12 Å of its measured place."], "notes_on_the_results": {"notes": ["Relaxed CaTa₂O₆: space group Pnma, 36 atoms in the primitive cell, 12.40 Å³ per atom, 7.41 g/cm³", "Neighbours: Ca has 8 O at 2.41 to 2.53 Å. Ta has 6 O at 1.90 to 2.13 Å [TaO₆ octahedron, uneven bonds, angles 79 to 101°]. O1 has 2 Ta at 1.98 Å (152° apart) and 1 Ca at 2.46 Å. O2 has 2 Ta at 1.96 Å (138° apart) and 1 Ca at 2.41 Å. O3 has 2 Ta at 1.95 and 2.13 Å (101° apart) and 2 Ca at 2.41 and 2.51 Å. O4 has 2 Ta at 1.90 and 2.01 Å (134° apart) and 1 Ca at 2.53 Å. The shortest Ta–Ta distance is 3.16 Å, Ca–Ta 3.46 Å and Ca–Ca 3.89 Å.", "Formation energy: −3.290 eV per atom, from fcc Ca (space group Fm-3m), bcc Ta (space group Im-3m) and O₂ molecules.", "Magnetism: no moments survive from a start with parallel spins.", "Band gap (r²SCAN): 4.09 eV, direct, at Γ. The valence bands are as high at a point near k = (0, 0.25, 0), to within 0.01 eV. Here k is in the reciprocal axes of the conventional cell.", "Band gap in r²SCAN, with spin–orbit coupling: 4.06 eV, against 4.09 eV without it. With it the gap is direct, or nearly so.", "In r²SCAN the coupling raises the formation energy by 0.003 eV per atom, to −3.287."]}, "run_times": {"this_calculation": ["The learned potential PET-MAD, first guess at the structure, which DFT may not use (36 atoms): 13 s on 4 vCPUs (AMD EPYC).", "r²SCAN single point, 3 runs (36 atoms): from 23 s (18 k-points) to 78 s (24 k-points, spin-polarised) on 4 vCPUs (Intel Xeon 6975P-C), summing to 2.2 min.", "r²SCAN relaxation (36 atoms, 24 k-points, 5 steps): 1.9 min on 4 vCPUs (Intel Xeon Platinum 8488C).", "r²SCAN single point with band energies (36 atoms, 24 k-points, bands at 57 k-points): 26 s on 16 vCPUs (Intel Xeon).", "r²SCAN single point with band energies (36 atoms, 24 k-points, bands at 11 k-points): 1.8 min on 4 vCPUs (AMD EPYC 7R43).", "r²SCAN+SOC single point with band energies (36 atoms, 18 k-points, bands at 14 k-points): 2.1 min on 16 vCPUs (AMD EPYC).", "Together these used 66 vCPU-minutes."]}}